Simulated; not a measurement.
{"formula": "SrRu3O9", "space_group": "P2_1/m", "property": "magnetic ground state among collinear orders", "method": {"name": "r²SCAN", "program": "dft", "known_error": "On oxides and halides that come out as metals without a U in our tests, it told rightly whether a magnet has a net moment or is an antiferromagnet in 25 of 44, and gave moments to 32 of 38 that have no magnetic order. Its competing phases and elements may have used one too. Put on one zero, their energies agreed within 0.13 meV per atom in nine of ten, but about one magnetic run in fifty ended in another state."}, "notes": ["The moments are spins alone, and a site's is that within a sphere whose radius is about 0.4 of its atom's shortest bond. That holds only a third to three quarters of a 4d or 5d ion's spin.", "A label such as Ru1 counts that element's sites, in the structure's order.", "Without a U, r²SCAN can turn an insulating oxide or halide with moments into a metal.", "r²SCAN can give a metal moments that are too large, or that the real one lacks, and can choose the wrong order."], "caution": "Some of these results are doubtful; see the notes after them.", "values": {"magnetic_order": "antiferromagnetic", "kind_of_order_is_decided_in_this_method": true, "net_moment_μB_per_formula_unit": 0.0, "site_moments_μB": {"Ru1": [0.77, -0.77], "Ru2": [1.02, -1.02], "O4": [0.08, -0.08], "O6": [0.08, -0.08]}, "list_of_orders": [{"order": "the ground state's order (spins opposed in all of the Ru2–Ru2 pairs at 3.12 Å, all of the Ru1–Ru2 pairs at 3.63 Å, all of the Ru2–Ru2 pairs at 3.66 Å and all of the Ru1–Ru1 pairs at 3.69 Å)", "energy_meV_per_magnetic_atom": -47}, {"order": "spins opposed in all of the Ru2–Ru2 pairs at 3.12 Å, half of the Ru1–Ru2 pairs at 3.63 Å, all of the Ru2–Ru2 pairs at 3.66 Å and all of the Ru1–Ru1 pairs at 3.69 Å", "energy_meV_per_magnetic_atom": -39}, {"order": "spins opposed in all of the Ru2–Ru2 pairs at 3.12 Å, all of the Ru1–Ru2 pairs at 3.63 Å, none of the Ru2–Ru2 pairs at 3.66 Å and none of the Ru1–Ru1 pairs at 3.69 Å", "energy_meV_per_magnetic_atom": -39}, {"order": "spins opposed in none of the Ru2–Ru2 pairs at 3.12 Å, all of the Ru1–Ru2 pairs at 3.63 Å, none of the Ru2–Ru2 pairs at 3.66 Å and none of the Ru1–Ru1 pairs at 3.69 Å", "energy_meV_per_magnetic_atom": 0}]}, "structure": {"cell": {"a": 5.444, "b": 7.406, "c": 7.882, "beta": 94}, "sites": [["Sr", "2e", 0.0367, 0.25, 0.4384], ["Ru", "2a", 0, 0, 0], ["Ru", "4f", 0.4672, 0.0019, 0.6951], ["O", "2e", 0.0685, 0.25, 0.99], ["O", "2e", 0.3815, 0.25, 0.6828], ["O", "2e", 0.4478, 0.25, 0.301], ["O", "4f", 0.1646, 0.5472, 0.7913], ["O", "4f", 0.2829, 0.5361, 0.4736], ["O", "4f", 0.3012, 0.5372, 0.1244]], "relaxed_in": "r²SCAN", "starting_structure": "a calculated one from the Alexandria database"}, "ground_state": {"method": "r²SCAN", "program": "dft", "energy_above_hull_meV_per_atom": 53}, "notes_on_the_results": {"notes": ["By their coarse meshes of k-points, the list's energies can be several meV off.", "Spins are opposed in all of the Ru2–Ru2 pairs at 3.12 Å and in all of the Ru1–Ru2 pairs at 3.62 Å. The pairs that O bridges at over 140° are Ru–O–Ru at 3.64 to 3.73 Å (151 to 156°), all opposed.", "This is the lowest state found from 25 collinear starts. The list's distances and energies, per Ru, are from rougher runs with fewer k-points, on the structure relaxed from parallel spins. With the two compared states relaxed and with the full k-points, this state lies 57 meV per Ru below the state that parallel spins led to. Some spins of a parallel start turned over by themselves, so there is no relaxed parallel state to compare with. The list leaves out further states, from −23 up.", "By our own fit to the orders' energies, the couplings compete. So a non-collinear order, which this search leaves out, may be lower.", "The ground state leaves out spin–orbit coupling, which is strong on Ru, and can change or remove the moments, and with them the order and any gap."]}}